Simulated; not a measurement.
{"material": "amorphous Sb₂₂Ge₂₀Se₅₈", "family": "selector and phase-change alloys", "design": {"base": "Se", "second": "Ge", "second_percent": 20, "third": "Sb", "third_percent": 22, "fourth": null, "fourth_percent": 0}, "nominal_atomic_percent": {"Ge": 20.0, "Sb": 22.0, "Se": 58.0}, "method": "A learned potential (a NEP) cooled 6 melts of about 100 atoms (starting temperature 1200 K) at 0.7 K/ps, under 0.3 GPa, and another, PET-MAD, annealed them. r²SCAN+rVV10 then relaxed each glass's atoms and volume at 0 K. The melts were cooled under a load, which was chosen to bring six trial glasses near their measured densities. So fast a quench leaves more disorder than a real glass has, and the composition may really crystallise or unmix. VASP then calculated the cells in r²SCAN+rVV10 at one k-point, without spin. A learned potential proposes how the ions follow a strain or a field, and directions in which it slides are pinned. That can leave one cell's modulus a fifth too high. The moduli are Voigt's averages, an upper bound. Neighbours are counted within 0.4 Å of the sum of their covalent radii but not across four-membered rings, and their means are over the atoms. The mean bond length averages each kind of bond's median. The formation energy is from the elements' crystals and molecules, with no correction. The electrons' responses are plain r²SCAN's. The spectrum is of independent electrons on a finer mesh, with the empty bands raised by HSE06's shift. Tauc's line is fitted where α is 100,000 to 400,000 per cm. The index is at 1550 nm, from that spectrum alone. The index leaves out the defects' absorption, below the Tauc gap or under 0.25 eV in r²SCAN. A nearly gapless cell's index can be a fifth from the others'.", "check_against_measurements": {"summary": "Against measurements on chalcogenide films and glasses, this method's mean error, and its root-mean-square error in a change, were: density 3% low and 4% (32 cases, and 1 with no value); Young's modulus 14% low and 20% (32 cases); index 7% high and 11% (18 cases); dielectric constant κ 4% high and 24% (8 cases, and 2 with no value); Tauc gap 22% low and 29% (27 cases). Over amorphous materials of all sorts, they were 1% high and 2% for 50 bond lengths, and 1% high and 13% for 53 coordination numbers. Between like materials the Tauc gap did no better than predicting no change. There were too few cases to judge dielectric constant κ. No formation energy or thermal conductivity was compared.", "properties": {"density": {"bar": "met", "least_change_taken_as_resolved": "10%"}, "Young's modulus": {"bar": "missed, with an error in a change of 20%, against a bar of 13% and 44% for predicting no change", "least_change_taken_as_resolved": "22%"}, "refractive index": {"bar": "missed, with an error in a change of 11%, against a bar of 3.5% and 22% for predicting no change", "least_change_taken_as_resolved": "13%"}, "mean bond length": {"bar": "missed, with an error in a change of 2.7% among films, against a bar of 2% and 22% for predicting no change", "least_change_taken_as_resolved": "4%"}, "mean coordination number": {"bar": "missed, with an error in a change of 13% (15% among films), against a bar of 10% and 69% for predicting no change", "least_change_taken_as_resolved": "17%"}}, "failed": {"Tauc gap, between like materials": "an error in a change of 29%, against a bar of 9% and 24% for predicting no change"}}, "remarks": ["Tauc's line is fitted to the cells' mean r²SCAN spectrum of independent electrons, raised by that much, where α is 100,000 to 400,000 cm⁻¹."], "density_g_per_cm3": {"mean": 4.828, "standard_error": 0.013, "cells": 6}, "youngs_modulus_gpa": {"mean": 19.212, "standard_error": 0.874, "cells": 6}, "refractive_index": {"mean": 3.167, "standard_error": 0.005, "cells": 4}, "static_dielectric_constant": {"mean": 19.122, "standard_error": 0.43, "cells": 3}, "tauc_gap_ev": {"mean": 1.211, "standard_error": 0.064, "cells": 4}, "mean_coordination": {"mean": 2.667, "standard_error": 0.008, "cells": 6}, "mean_bond_length_angstrom": {"mean": 2.527, "standard_error": 0.003, "cells": 6}, "formation_energy_ev_per_atom": {"mean": -0.172, "standard_error": 0.002, "cells": 6}, "neighbours": {"Ge": {"Ge": {"number": 0.183, "median_distance_angstrom": 2.552}, "Sb": {"number": 0.142, "median_distance_angstrom": 2.74}, "Se": {"number": 3.342, "median_distance_angstrom": 2.396}}, "Sb": {"Ge": {"number": 0.129, "median_distance_angstrom": 2.74}, "Sb": {"number": 0.348, "median_distance_angstrom": 2.929}, "Se": {"number": 2.636, "median_distance_angstrom": 2.64}}, "Se": {"Ge": {"number": 1.152, "median_distance_angstrom": 2.396}, "Sb": {"number": 1.0, "median_distance_angstrom": 2.64}}}, "spectrum": {"note": "Near and below the gap it includes the defect states that so fast a quench leaves.", "photon_energy_ev": [0.2, 0.7, 1.2, 1.7, 2.2, 2.7, 3.2, 3.7, 4.2], "epsilon_2": [0.0, 0.015, 1.952, 2.812, 5.233, 8.039, 10.026, 11.021, 11.006]}, "notes_on_the_results": {"remarks": ["Cell 4 gave no response to a field. Its Born charges missed their sum rule by over 0.1 e an atom, as a stalled run's can, and it is left out.", "HSE06's highest filled and lowest empty levels at Γ, which may be a defect's, lie 0.96, 1.14, 0.86, 1.05 eV apart in the cells. It puts the six levels on each side of the gap 0.38 eV further apart, on average, than r²SCAN does.", "The cells' own indices are 3.162, 3.174, 3.155, 3.177, and those cells' mean density is 4.834 g/cm³."]}, "run_times": ["melt and quench on a learned NEP in LAMMPS, and an anneal on PET-MAD-S 1.6, 6 runs (100 atoms): 842 to 868 s each on 4 vCPUs (AMD EPYC).", "r²SCAN+rVV10 relaxation in VASP, 6 runs (100 atoms): 907 to 1,807 s each on 16 vCPUs (AMD EPYC, Intel Xeon).", "r²SCAN response to a field in VASP, 4 runs (100 atoms): 1,344 to 3,340 s each on 16 vCPUs (AMD EPYC, Intel Xeon).", "r²SCAN+rVV10 force constants in VASP, 3 runs (100 atoms): 449 to 836 s each on 16 vCPUs (AMD EPYC, Intel Xeon).", "r²SCAN+rVV10 elastic constants in VASP, 6 runs (100 atoms): 702 to 1,166 s each on 16 vCPUs (Intel Xeon).", "HSE06 levels in VASP, 4 runs (100 atoms): 146 to 180 s each on 16 vCPUs (Intel Xeon).", "r²SCAN optical spectrum in VASP, 4 runs (100 atoms): 351 to 635 s each on 16 vCPUs (AMD EPYC, Intel Xeon)."]}